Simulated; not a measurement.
{"formula": "CaCoN", "space_group": "P4_2/mmc", "property": "Bader charges", "method": {"name": "r²SCAN, with Bader's analysis of the density", "program": "our DFT code", "known_error": "In our tests on over 100 crystals, our DFT code's and VASP's mean charges of an element differed by 0.01 e in the median, and by about 0.3 e at most, in perchlorates, where our DFT code's match a calculation with all the electrons."}, "notes": ["A Bader charge is not an oxidation state: in a salt it's usually smaller, and in an alloy it also counts how the atoms share the space.", "Our own script averages the atoms' charges, and gives any maximum of the density on a bond between two like atoms of a non-metal or metalloid to those atoms.", "The remaining notes are on the crystal's structure and ground state.", "r²SCAN can choose the wrong magnetic order, or give one to a crystal that really has none."], "caution": "The crystal's structure or ground state is in some doubt; see the notes after the results.", "structure": {"cell": {"a": 3.553, "c": 7.074}, "sites": [["Ca", "2e", 0, 0, 0.25], ["Co", "2b", 0.5, 0.5, 0], ["N", "2c", 0, 0.5, 0]], "relaxed_in": "r²SCAN", "starting_structure": "a calculated one, made by putting other elements into a structure from the Materials Project or the Crystallography Open Database and relaxing it with the learned potential PET-OMat"}, "values": {"mean_charges_e": {"Ca": 1.43, "Co": 0.17, "N": -1.6}, "mean_basin_volumes_Å3": {"Ca": 12.6, "Co": 18.0, "N": 14.0}}, "ground_state": {"method": "r²SCAN", "program": "our DFT code", "energy_above_hull_meV_per_atom": 0, "magnetic_order": "antiferromagnetic"}, "notes_on_the_results": {"notes": ["The remaining notes are on the crystal's structure and ground state.", "Calculated moments can open a gap as narrow as this crystal's in one that is really a metal, as r²SCAN's do in TaSe₂, though a real gap may also be wider."]}, "run_times": {"this_property": ["Our DFT code, r²SCAN single point with Bader charges (12 atoms, 216 k-points, spin-polarised): 23 s on 4 vCPUs (AMD EPYC)."]}}